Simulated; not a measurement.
{"formula": "Sr6CdHf(BO3)6", "space_group": "R-3", "property": "lattice thermal conductivity", "of": {"temperature_K": 600}, "method": {"name": "the phonons' Boltzmann equation with three-phonon, four-phonon and isotope scattering, and wave-like tunnelling between branches, on forces from r²SCAN", "program": "The DFT code, phono3py 4.13 and FourPhonon 1.3, with our own scripts for the force constants", "known_error": "In our test of r²SCAN near 300 K on 7 crystals with such strongly damped phonons, it was typically a factor of 1.4 from the measured value, and mostly too low."}, "notes": ["The crystal is taken as perfectly ordered, and any mixing of its elements on one kind of site, as in a solid solution, would usually lower the conductivity, and greatly if their masses differ widely.", "The conductivity is a mean over directions, for the perfect lattice as it is at 0 K, whether or not that survives to this temperature.", "The force constants were fitted to the forces in 48 randomly displaced supercells, with Born charges found by perturbation theory with r²SCAN.", "The strongest bonds set the cubic forces' share, which says little of a loosely held atom.", "The carriers' medians are weighted by the heat that each mode carries, and that of the free path needn't be the product of the other two. These medians follow whichever modes still carry the heat, so more scattering can raise them.", "Branches are counted from the lowest at each wavevector.", "The phonons' mesh has 135 wavevectors, and a listed mode's share of the heat is that of all its equivalent wavevectors together. The modes nearest Γ also stand for the longer waves that the mesh misses, so their shares, and those of the lowest frequencies, depend on the mesh. The four-phonon rates are sampled at random, so the lifetime and share of a mode that is scattered mostly that way can be far off.", "Tunnelling between branches is in the conductivity, and is left out of the shares of the heat and of the medians.", "Wavevectors q are in the reciprocal axes of the conventional cell.", "The values leave out spin–orbit coupling.", "The remaining notes are on the crystal's structure and ground state.", "The gap in r²SCAN is typically 20 to 30% too narrow, by our tests."], "caution": "Some of these results are doubtful; see the notes after them.", "structure": {"cell": {"a": 12.229, "c": 9.318}, "sites": [["Sr", "18f", 0.0343, 0.467, 0.3125], ["Cd", "3a", 0, 0, 0], ["Hf", "3b", 0, 0, 0.5], ["B", "18f", 0.0599, 0.1947, 0.2364], ["O", "18f", 0.0092, 0.265, 0.1883], ["O", "18f", 0.031, 0.8666, 0.1533], ["O", "18f", 0.0443, 0.1591, 0.3817]], "relaxed_in": "r²SCAN", "starting_structure": "a calculated one from the Materials Cloud three-dimensional crystals database, as copied in the data set Massive Atomic Diversity"}, "values": {"conductivity_W_per_m_K": 1.1, "conductivity_by_axis_W_per_m_K": {"a": 0.98, "b": 0.98, "c": 1.2}, "isotopically_pure_conductivity_W_per_m_K": 1.1, "conductivity_in_100_nm_grains_W_per_m_K": 1.0, "conductivity_by_axis_within_one_100_nm_grain_W_per_m_K": {"a": 0.94, "b": 0.94, "c": 1.1}, "frequency_below_which_heat_is_carried_in_100_nm_grains_cm-1": {"50%": 48, "90%": 175}, "percent_of_heat_by_the_lowest_three_branches_in_100_nm_grains": 78, "lattice_thermal_diffusivity_mm2_per_s": 0.37, "isochoric_heat_capacity_MJ_per_m3_K": 2.86, "heat_carriers": {"median_free_path_nm": 7.6, "median_speed_km_per_s": 2.7, "median_lifetime_ps": 2.0, "percent_of_heat_capacity_that_carries_half_the_heat": 0.43}, "frequency_below_which_heat_is_carried_cm-1": {"50%": 46, "90%": 158}, "percent_of_heat_by_frequency_cm-1": {"0 to 50": 52, "50 to 100": 33, "100 to 150": 5, "150 to 200": 3, "200 to 250": 1, "250 to 300": 3, "over 300": 4}, "percent_of_heat_by_branch": {"1": 31, "2": 34, "3": 15, "4": 1, "5": 1, "6": 0, "7 to 96": 18}, "modes_that_carry_the_most_heat": [{"branch": 2, "at": "q = (1/3, 0, 0)", "equivalent_wavevectors": 6, "frequency_cm-1": 35, "speed_km_per_s": 3.2, "lifetime_ps": 4.6, "percent_of_heat": 8.5}, {"branch": 3, "at": "q = (1/3, 0, 0)", "equivalent_wavevectors": 6, "frequency_cm-1": 51, "speed_km_per_s": 4.4, "lifetime_ps": 1.9, "percent_of_heat": 6.8}, {"branch": 1, "at": "q = (1/3, 0, 0)", "equivalent_wavevectors": 6, "frequency_cm-1": 26, "speed_km_per_s": 2.5, "lifetime_ps": 5.5, "percent_of_heat": 6.2}, {"branch": 1, "at": "q = (0, 1/3, 1/5)", "equivalent_wavevectors": 6, "frequency_cm-1": 34, "speed_km_per_s": 2.7, "lifetime_ps": 5.6, "percent_of_heat": 6.2}, {"branch": 2, "at": "q = (0, 1/3, 1/5)", "equivalent_wavevectors": 6, "frequency_cm-1": 37, "speed_km_per_s": 2.8, "lifetime_ps": 5.3, "percent_of_heat": 6.0}, {"branch": 2, "at": "q = (1/3, 0, 1/5)", "equivalent_wavevectors": 6, "frequency_cm-1": 37, "speed_km_per_s": 2.8, "lifetime_ps": 4.3, "percent_of_heat": 4.8}, {"branch": 2, "at": "q = (0, 0, 1/5)", "equivalent_wavevectors": 2, "frequency_cm-1": 22, "speed_km_per_s": 3.1, "lifetime_ps": 9.7, "percent_of_heat": 3.7}, {"branch": 1, "at": "q = (0, 0, 1/5)", "equivalent_wavevectors": 2, "frequency_cm-1": 22, "speed_km_per_s": 3.1, "lifetime_ps": 9.7, "percent_of_heat": 3.7}], "heat_capacity_weighted_anharmonic_linewidth_percent_of_frequency": 7.9, "cubic_forces_at_classical_thermal_displacements_percent_of_harmonic": 20, "four_phonon_percent_of_heat_carrying_phonons_scattering": 19, "tunnelling_percent_of_conductivity": 53}, "ground_state": {"method": "r²SCAN", "program": "dft", "energy_above_hull_meV_per_atom": 0, "magnetic_order": "none"}, "notes_on_the_results": {"notes": ["The conductivity would be 12% higher without four-phonon scattering, and unchanged in the relaxation-time approximation.", "Our own correction for the longest sound waves, which phono3py's mesh samples poorly, gives 10% of the conductivity.", "The grains' walls are taken to scatter every phonon. The conductivity in grains includes 0.56 W/(m K) of tunnelling, which was calculated again with the walls' scattering added to the modes' widths. The values by axis within one grain include tunnelling.", "Tunnelling isn't calculated again for the mean values without four-phonon scattering and with one isotope of each element, but is held at 0.56 W/(m K).", "By the fitted force constants, the lowest optical mode at Γ is 81 cm⁻¹, with 77% of its kinetic energy on Sr and 13% on O; and the lowest mode of the waves that double the cell, at q = (1/2, 0, 1/2), is 55 cm⁻¹, with 54% of its kinetic energy on Sr, 26% on Hf and 17% on O. A mode can be low because its atoms are heavy, so these shares needn't show which atom is held most loosely.", "At 600 K its phonons are strongly damped. Heat then also shifts their frequencies, which is left out, and can change the value by a third or more.", "A separate calculation of its harmonic spectrum, by frozen waves, found no imaginary mode at its own wavevectors."]}, "run_times": {"this_property": ["Drawing of randomly displaced supercells: 3 s on 4 vCPUs (Intel Xeon).", "r²SCAN single point, 50 runs: from 8 s (96 atoms, 4 k-points) to 48 s (160 atoms, 2×2×2 k-mesh) on 16 vCPUs (AMD EPYC), summing to 15 min.", "r²SCAN single point, 2 runs (96 atoms, 2 k-points): 27 to 28 s each on 4 vCPUs (AMD EPYC).", "r²SCAN DFPT permittivity and Born charges with their ground state (32 atoms, 3×3×3 k-mesh, further k-points of its own for the field's response): 21 s on 16 vCPUs (AMD EPYC).", "phono3py and FourPhonon, phonon Boltzmann transport with three-phonon scattering and randomly sampled four-phonon processes, after a fit of force constants to given forces (32 atoms, 135 three-phonon q-points): 6.4 min on 16 vCPUs (AMD EPYC).", "Together these used 6.0 vCPU-hours."]}}